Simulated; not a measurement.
{"formula": "Cs3ZnCl5", "space_group": "I4/mcm", "property": "lattice thermal conductivity", "of": {"temperature_K": 600}, "method": {"name": "the phonons' Boltzmann equation with three-phonon, four-phonon and isotope scattering, and wave-like tunnelling between branches, on forces from r²SCAN+rVV10", "program": "The DFT code, phono3py 4.13 and FourPhonon 1.3, with our own scripts for the force constants", "known_error": "In our tests near 300 K, some in PBEsol, crystals that were too anharmonic for this method or had imaginary modes came out at 0.3 to 4 times the measured value."}, "notes": ["An element's sites are numbered in the order in which the structure lists them.", "Wavevectors q are in the reciprocal axes of the conventional cell.", "The remaining notes are on the crystal's structure and ground state.", "The gap of a halide in r²SCAN+rVV10 is typically 25 to 35% too narrow, by our tests."], "caution": "Some of these results are doubtful; see the notes after them.", "values": {"conductivity_W_per_m_K": null}, "structure": {"cell": {"a": 9.095, "c": 14.392}, "sites": [["Cs", "4a", 0, 0, 0.25], ["Cs", "8h", 0.161, 0.661, 0], ["Zn", "4b", 0, 0.5, 0.25], ["Cl", "4c", 0, 0, 0], ["Cl", "16l", 0.1423, 0.6423, 0.342]], "relaxed_in": "r²SCAN+rVV10", "starting_structure": "a measured one from the Crystallography Open Database"}, "ground_state": {"method": "r²SCAN+rVV10", "program": "dft", "energy_above_hull_meV_per_atom": 0, "magnetic_order": "none"}, "notes_on_the_results": {"notes": ["The conductivity isn't settled, since in displacements as large as thermal motion's at 600 K the cubic forces are 44.5% of the harmonic ones, and we trust force constants of the lattice at rest only up to 30%. The fitted force constants give no imaginary phonon.", "Its phonons' widths are on average 21.8% of their frequencies, counting none as over 100%, where we trust this perturbation theory only up to 8%. Without four-phonon scattering, whose calculated rates are unsure once they are so high, the mean width would be 10.3%. The solution itself came to 0.27 W/(m K), as a mean over directions. That and the figures below may be far off, and count as no values. In our tests, crystals that were too anharmonic mostly came out at 0.4 to 0.9 times their measured conductivities, but CuI at 4 times. The force constants were fitted to the forces in 66 randomly displaced supercells, with Born charges found by perturbation theory with r²SCAN.", "By direction, the solution came to 0.25 W/(m K) in the plane of a and b, and 0.31 along c.", "The heat capacity is 1.24 MJ/(m³ K). In displacements as large as classical thermal motion's, the cubic forces are 45% of the harmonic ones. The strongest bonds set that figure, which says little of a loosely held atom. Over all the modes, most of which carry little heat, the phonons' widths are on average 21.8% of their frequencies, and would be 10.3% without four-phonon scattering. Four-phonon collisions make 29% of the scattering of those that carry the heat.", "Half of the heat is carried by phonons below 25 cm⁻¹, and nine tenths below 59, in a spectrum that reaches 310 and whose widest gap runs from 152 to 288. Half is carried by free paths of over 2.9 nm, in modes that hold 0.83% of the heat capacity. Half is carried by phonons that are faster than 1.5 km/s, and half by those that live longer than 1.8 ps. These medians follow whichever modes still carry the heat, so more scattering can raise them.", "By frequency, in steps of 10 cm⁻¹ from zero, the shares of the heat are 8, 27, 26, 17, 6, 6, 2, 3 and 2%, with 4% above 90. By branch, counted from the lowest at each wavevector, the first 6 carry 24, 24, 23, 6, 2 and 1%, and the other 48 together 20%.", "These are the 8 modes with the largest shares of the heat on this mesh of 490 wavevectors, each with its number of equivalent wavevectors, its frequency, speed and lifetime, and their joint share: branch 3 at q = (1/7, 0, 1/5), ×8, 21 cm⁻¹, 2.9 km/s, 3.4 ps, 4.4%; branch 3 at q = (1/7, 0, 0), ×4, 14 cm⁻¹, 2.6 km/s, 5.7 ps, 3.7%; branch 3 at q = (0, 0, 1/5), ×2, 13 cm⁻¹, 2.7 km/s, 11 ps, 3.3%; branch 1 at q = (1/7, 0, 0), ×4, 9 cm⁻¹, 1.7 km/s, 11 ps, 3.1%; branch 2 at q = (1/7, 0, 0), ×4, 10 cm⁻¹, 1.9 km/s, 7.9 ps, 2.8%; branch 2 at q = (1/7, 0, 1/5), ×8, 13 cm⁻¹, 1.7 km/s, 5.8 ps, 2.8%; branch 3 at q = (1/7, 1/7, 1/5), ×8, 26 cm⁻¹, 2.8 km/s, 2.1 ps, 2.3%; branch 1 at q = (1/7, 0, 1/5), ×8, 9 cm⁻¹, 1.3 km/s, 8.0 ps, 2.1%. The modes nearest Γ also stand for the longer waves that the mesh misses, so their shares, and those of the lowest frequencies, depend on the mesh. The four-phonon rates are sampled at random, so the lifetime and share of a mode that is scattered mostly that way can be far off.", "It would be 23% higher without four-phonon scattering, the same with one isotope of each element, and the same by relaxation times. Tunnelling between modes gives 58% of it, or 0.16 W/(m K), which is left out of the shares of the heat above. Our own correction for the longest sound waves, which phono3py's mesh samples poorly, gives 5% of the conductivity. In grains of 100 nm, whose walls scatter every phonon, it is 0.26 W/(m K), or 96% as much. That includes 0.16 W/(m K) of tunnelling, which was calculated again with the walls' scattering added to the modes' widths. Of the heat in those grains, tunnelling aside, half is carried below 26 cm⁻¹ and nine tenths below 61, and the lowest three branches carry 69%. With tunnelling, the conductivity within such a grain is 0.24 W/(m K) along a, 0.24 along b and 0.30 along c. Tunnelling isn't calculated again for the mean values without four-phonon scattering and with one isotope of each element, but is held at 0.16 W/(m K).", "By the fitted force constants, the lowest optical mode at Γ is 26 cm⁻¹, with 52% of its kinetic energy on Cs (52% on Cs2), 30% on Cl (30% on Cl2) and 18% on Zn; and the lowest mode of the waves that double the cell, at q = (1/2, 1/2, 0), is 24 cm⁻¹, with 50% of its kinetic energy on Cs (50% on Cs2), 32% on Cl (29% on Cl2) and 18% on Zn. Under 40 cm⁻¹ the fit can be off by tens of cm⁻¹, and can hide a weak instability. A mode can be low because its atoms are heavy, so these shares needn't show which atom is held most loosely.", "At 600 K its phonons are strongly damped. Heat then also shifts their frequencies, which is left out, and can change the value by a third or more.", "A separate calculation of its harmonic spectrum, by frozen waves, found no imaginary mode at its own wavevectors."]}, "run_times": {"this_property": ["Drawing of randomly displaced supercells: 2 s on 4 vCPUs (AMD EPYC).", "r²SCAN+rVV10 single point, 70 runs: from 9 s (54 atoms, 2 k-points) to 33 s (90 atoms, 4 k-points) on 16 vCPUs (AMD EPYC), summing to 19 min.", "r²SCAN DFPT permittivity and Born charges with their ground state (18 atoms, 16 k-points, further k-points of its own for the field's response): 32 s on 16 vCPUs (AMD EPYC).", "phono3py and FourPhonon, phonon Boltzmann transport with three-phonon scattering and randomly sampled four-phonon processes, after a fit of force constants to given forces (18 atoms, 490 three-phonon q-points): 3.1 min on 16 vCPUs (AMD EPYC).", "Together these used 6.1 vCPU-hours."]}}